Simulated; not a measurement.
{"formula": "Ag2CdZn3Ga2S8", "space_group": "P1", "property": "surface energy and band edges", "of": {"face": "(0 0 1)", "terminations": ["AgGaS2, with S at 1.92 Å beneath it as cut", "S, with 2 Zn at 0.13 Å beneath it as cut"]}, "method": {"name": "r²SCAN on a slab, with HSE06 for the band edges that are marked so", "program": "dft", "known_error": "In our tests on ten faces, ionisation energies were on average 0.4 eV off in HSE06 and 0.8 in r²SCAN, and up to 1.1 and 1.7 too low (MgO), and seven faces' affinities 0.3 and 0.4 eV off on average, and up to 0.9 and 1.2; the surface energy is untested."}, "notes": ["The cut breaks 4.7 Zn–S (2.31 to 2.38 Å), 2.3 Ag–S (2.55 Å) and 2.3 Ga–S (2.28 Å) bonds per nm², for the two new faces together.", "The slab's two sides differ, so its energy and stress are their means, and any pair of numbers is in the order of the terminations.", "The slab is bare and stoichiometric. A learned potential (PET-OMat) chose its cut and starting positions, from which r²SCAN relaxed it, with its middle held. A reconstruction may have been missed.", "The remaining notes are on the crystal's structure and ground state.", "r²SCAN puts Cu's and Ag's filled d levels too high, so such a compound's gap is typically 0.6 to 1.1 eV too narrow, and can close."], "values": {"mean_surface_energy_J_per_m2": 0.44, "ionisation_energy_eV": [6.13, 6.32], "electron_affinity_eV": [4.12, 4.32], "ionisation_energy_hse06_eV": [6.57, 6.78], "electron_affinity_hse06_eV": [3.9, 4.11], "mean_tensile_surface_stress_averaged_over_directions_N_per_m": 0.2, "outer_atoms_move_out_from_slab_middle_A": [{"S": {"least": -0.06, "greatest": 0.25}, "Ag": -0.46, "Ga": -0.48}, {"S": 0.3}]}, "structure": {"cell": {"a": 6.421, "b": 6.683, "c": 7.917, "alpha": 90.15, "beta": 90.03, "gamma": 89.86}, "sites": [["Ag", "1a", 0, 0, 0], ["Ag", "1a", 0.4882, 0.3203, 0.515], ["Cd", "1a", 0.9903, 0.4999, 0.2605], ["Zn", "1a", 0.4889, 0.8412, 0.2557], ["Zn", "1a", 0.4868, 0.833, 0.7584], ["Zn", "1a", 0.9888, 0.4995, 0.7581], ["Ga", "1a", 0.4896, 0.3445, 1.0032], ["Ga", "1a", 0.985, 0.9879, 0.5137], ["S", "1a", 0.3424, 0.9647, 0.5087], ["S", "1a", 0.3532, 0.5067, 0.775], ["S", "1a", 0.3851, 0.5047, 0.2431], ["S", "1a", 0.3915, 0.0129, 0.0058], ["S", "1a", 0.8438, 0.3524, 0.9934], ["S", "1a", 0.8523, 0.8547, 0.2726], ["S", "1a", 0.8528, 0.823, 0.7412], ["S", "1a", 0.8839, 0.3138, 0.5241]], "relaxed_in": "r²SCAN", "starting_structure": "a calculated one from the Materials Project", "slab": {"atoms": 48, "thickness_A": 23.8, "surface_cell": {"a": 6.42, "b": 6.68, "gamma": 89.9}}}, "ground_state": {"method": "r²SCAN", "program": "dft", "energy_above_hull_meV_per_atom": 8, "magnetic_order": "none"}, "notes_on_the_results": {"notes": ["Another cut of this face gives 0.44 J/m², as the mean of its two sides."]}, "run_times": {"this_property": ["The learned potential PET-OMat, first guess at the structure, which DFT may not use (16 atoms): 11 s on 4 vCPUs (AMD EPYC).", "The learned potential PET-OMat, screening and relaxations of candidate slabs, 3 runs (at most 128 atoms): from 60 s (1 face) to 6.3 min (18 faces) on 16 vCPUs, summing to 8.5 min.", "r²SCAN single point, 15 runs (cell with vacuum): from 21 s (32 atoms, 12 k-points) to 44 s (48 atoms, 12 k-points) on 16 vCPUs (AMD EPYC), summing to 7.9 min.", "r²SCAN single point, 8 runs: from 21 s (16 atoms, 40 k-points) to 38 s (32 atoms, 4 k-points, cell with vacuum) on 4 vCPUs (AMD EPYC), summing to 3.9 min.", "r²SCAN relaxation in a fixed cell, 10 runs (cell with vacuum): from 28 s (32 atoms, 9 k-points, 5 steps) to 55 s (48 atoms, 9 k-points, 5 steps) on 16 vCPUs (AMD EPYC), summing to 6.3 min.", "r²SCAN single point with band energies, 5 runs (48 atoms, cell with vacuum): from 68 s to 87 s (both of those: 12 k-points, bands at 20 k-points) on 16 vCPUs (AMD EPYC), summing to 6.4 min.", "r²SCAN single point with band energies, 2 runs (16 atoms, bands at 1 k-point): 16 s (24 k-points) and 21 s (36 k-points) on 4 vCPUs (AMD EPYC).", "HSE06 single point with band energies (16 atoms, 36 k-points, bands at 1 k-point): 66 s on 16 vCPUs (AMD EPYC).", "HSE06 single point, 5 runs (32 atoms, 4 k-points, cell with vacuum): 5.3 to 7.4 min each on 16 vCPUs (AMD EPYC), summing to 32 min.", "Together these used 17 vCPU-hours.", "These runs were for 5 cuts of its faces together."]}}